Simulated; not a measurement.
{"formula": "SrCaZnBi2", "space_group": "Cmc2_1", "property": "vacancy", "of": {"defect": "Ca vacancy", "charge": 0}, "method": {"name": "r²SCAN+rVV10 supercell, relaxed in a fixed cell", "program": "dft", "known_error": "In 25 pure metals the vacancy's energy was 0.3 eV from the measured one on average and up to 1.1 eV off, and five vacancies other than O's in compounds with a gap were 0.2 to 1.1 eV too low; no alloy or metallic compound was checked, and of magnetic compounds only two oxides, whose O vacancies were 0.3 and 0.9 eV too high."}, "notes": ["Only the neutral defect was calculated, though in a crystal with a gap a charged one may cost less.", "The values leave out spin–orbit coupling.", "The remaining notes are on the crystal's structure and ground state.", "Without spin–orbit coupling, the gap in r²SCAN+rVV10 of a compound of Pb, Bi or Po can be far wider than the real one, as it is in PbTe and Bi₂Te₃.", "With spin–orbit coupling a gap in r²SCAN+rVV10 is usually too narrow, so it needn't be nearer the real one than the gap without."], "structure": {"cell": {"a": 4.693, "b": 17.901, "c": 7.327}, "sites": [["Sr", "4a", 0, 0.2024, 0], ["Ca", "4a", 0, 0.0142, 0.2841], ["Zn", "4a", 0, 0.4105, 0.124], ["Bi", "4a", 0, 0.1637, 0.5214], ["Bi", "4a", 0, 0.4341, 0.5093]], "relaxed_in": "r²SCAN+rVV10", "starting_structure": "a calculated one, made by putting other elements into a structure from the Materials Project or the Crystallography Open Database and relaxing it with the learned potential PET-OMat"}, "values": {"formation_energy_with_its_atom_put_in_its_element_eV": null, "element_as": null, "change_of_net_moment_muB": null}, "ground_state": {"method": "r²SCAN+rVV10", "program": "dft", "energy_above_hull_meV_per_atom": 0, "magnetic_order": "none"}, "notes_on_the_results": {"notes": ["Its energy isn't settled. The electrons or holes that it frees crowd the bands of so small a supercell, which can make its energy far too high. In a supercell of 60 atoms that repeats every 13.5 Å, the calculation gave 2.54 eV for the vacancy, against fcc Ca (space group Fm-3m). That is after 0.51 eV was taken off, by an estimate, for electrons or holes that crowd the bands. A lone vacancy's energy in this crystal may be very different, so nothing here counts as a value. A learned potential (PET-OMat) gave DFT its first guess."]}, "run_times": {"this_property": ["The learned potential PET-OMat, relaxations of a supercell with a vacancy (59 atoms, 1 defect position): 27 s on 16 vCPUs (AMD EPYC).", "r²SCAN+rVV10 relaxation in a fixed cell, 2 runs (8 k-points, 4 steps): 43 s (59 atoms) and 56 s (60 atoms) on 16 vCPUs (AMD EPYC).", "r²SCAN+rVV10 single point, 4 runs (59 atoms): from 30 s (8 k-points) to 75 s (3×3×3 k-mesh) on 16 vCPUs (AMD EPYC), summing to 3.6 min.", "r²SCAN+rVV10 single point, 2 runs (10 atoms): 16 s (48 k-points) and 28 s (162 k-points) on 4 vCPUs (AMD EPYC).", "Together these used 94 vCPU-minutes.", "Its runs, timed or not, include those on the perfect crystal, but not any shared ones behind its element's energy."]}}